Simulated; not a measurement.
{"formula": "LuBe13", "space_group": "Fm-3c", "property": "electric field gradients and quadrupole couplings", "method": {"name": "r²SCAN", "program": "dft", "known_error": "In our tests on 74 crystals, 83 quadrupole couplings of various elements lay typically 10% from the measured ones, and within 25% four times in five, though small ones can be far off."}, "notes": ["The gradients are for atoms at rest. Vzz is the tensor's principal value of largest size. A coupling is the size of eQVzz/h, for the isotope's tabulated quadrupole moment Q (Stone, IAEA, INDC(NDS)-0833, 2021). A site's number counts its element's sites in the structure's order.", "Spin–orbit coupling is left out, which can move the gradients at and beside Lu. In our tests it moved some heavy elements' by next to nothing, and Bi's in Bi₂Se₃ by over half."], "structure": {"cell": {"a": 10.099}, "sites": [["Lu", "8a", 0.25, 0.25, 0.25], ["Be", "8b", 0, 0, 0], ["Be", "96i", 0, 0.1147, 0.177]], "relaxed_in": "r²SCAN", "starting_structure": "a calculated one from the Materials Project"}, "values": {"sites": {"Lu": {"Vzz_1e21_V_per_m2": 0.0}, "Be1": {"Vzz_1e21_V_per_m2": 0.0}, "Be2": {"Vzz_1e21_V_per_m2": 0.13, "asymmetry": 0.72, "Vzz_axis": "towards a neighbouring Be", "isotope": "9Be", "quadrupole_coupling_size_MHz": 0.172, "highest_NQR_line_MHz": 0.093}}}, "ground_state": {"method": "r²SCAN", "program": "dft", "energy_above_hull_meV_per_atom": 0, "magnetic_order": "none"}, "notes_on_the_results": {"notes": ["At Be2, a coarser mesh of k-points changes the gradient by 8%."]}, "run_times": {"this_property": ["r²SCAN single point with electric field gradients (28 atoms, 432 k-points): 5 s on 16 vCPUs (AMD EPYC).", "r²SCAN single point with electric field gradients (28 atoms, 6×6×6 k-mesh): 8 s on 4 vCPUs (AMD EPYC).", "Together these used 1.9 vCPU-minutes."]}}